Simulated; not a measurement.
{"formula": "AgAuAl", "space_group": "I4mm", "property": "Bader charges", "method": {"name": "r²SCAN, with Bader's analysis of the density", "program": "our DFT code", "known_error": "In our tests on over 100 crystals, our DFT code's and VASP's mean charges of an element differed by 0.01 e in the median, and by about 0.3 e at most, in perchlorates, where our DFT code's match a calculation with all the electrons."}, "notes": ["A Bader charge is not an oxidation state: in a salt it's usually smaller, and in an alloy it also counts how the atoms share the space.", "Our own script averages the atoms' charges, and gives any maximum of the density on a bond between two like atoms of a non-metal or metalloid to those atoms.", "Electrons between the atoms, as in an electride, count as an atom's unless the density has a maximum there.", "The values leave out spin–orbit coupling."], "structure": {"cell": {"a": 3.315, "c": 8.955}, "sites": [["Ag", "2a", 0, 0, 0], ["Au", "2a", 0, 0, 0.3137], ["Al", "2a", 0, 0, 0.6676]], "relaxed_in": "r²SCAN", "starting_structure": "a calculated one from the Alexandria database"}, "values": {"mean_charges_e": {"Ag": -0.37, "Au": -1.29, "Al": 1.66}, "mean_basin_volumes_Å3": {"Ag": 18.2, "Au": 22.9, "Al": 8.1}}, "ground_state": {"method": "r²SCAN", "program": "our DFT code", "energy_above_hull_meV_per_atom": 78, "magnetic_order": "none"}, "run_times": {"this_property": ["Our DFT code, r²SCAN single point with Bader charges (3 atoms, 4,000 k-points): 20 s on 4 vCPUs (Intel Xeon)."]}}